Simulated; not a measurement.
{"formula": "NaPdSnO4", "space_group": "Imma", "property": "refractive index and optical absorption", "method": {"name": "r²SCAN by independent particles, moved to HSE06's gap, without excitons, local fields, phonons or spin–orbit coupling", "program": "dft", "known_error": "We have no test on magnets, and in our tests on 54 other crystals with direct gaps over 1.2 eV, it missed the refractive index measured below the gap by 3% on average."}, "notes": ["Spin–orbit coupling, which is left out, may change the gap and this spectrum.", "The onsets share the error of HSE06's gap. In our one test on a magnet of a 4d or 5d metal HSE06's gap was about 2 eV wider than the measured one, and in 44 magnetic insulators of 3d metals it missed by 0.7 eV on average.", "The remaining notes are on the crystal's structure and ground state.", "r²SCAN can choose the wrong magnetic order, or give one to a crystal that really has none."], "caution": "Some of these results are doubtful; see the notes after them.", "structure": {"cell": {"a": 6.207, "b": 6.263, "c": 9.477}, "sites": [["Na", "4e", 0, 0.25, 0.6355], ["Pd", "4c", 0.25, 0.25, 0.25], ["Sn", "4a", 0, 0, 0], ["O", "8h", 0, 0.0382, 0.2214], ["O", "8i", 0.2179, 0.25, 0.0036]], "relaxed_in": "r²SCAN", "starting_structure": "a calculated one from the Alexandria database"}, "values": {"refractive_index_at_long_wavelengths": 2.2, "electronic_permittivity": 4.86, "refractive_index_at_589_nm": 2.48, "refractive_index_at_589_nm_by_polarisation": {"along a": 2.49, "along b": 2.34, "along c": 2.61}, "birefringence_at_long_wavelengths": 0.126, "birefringence_at_589_nm": 0.273, "abbe_number": null, "onset_of_direct_absorption_at_1_per_μm_eV": 2.29, "onset_above_band_gap_eV": 0.24, "onset_of_direct_absorption_at_10_per_μm_eV": 2.5, "direct_absorption_at_589_nm_per_μm": 0, "efficiency_of_an_ideal_solar_cell_0.5_μm_thick_by_direct_absorption_percent": 15.1}, "ground_state": {"method": "r²SCAN", "program": "dft", "energy_above_hull_meV_per_atom": 83, "magnetic_order": "antiferromagnetic"}, "notes_on_the_results": {"notes": ["Every transition is moved up by 1.38 eV, which makes the least direct gap 2.14 eV, as in HSE06. The band gap in HSE06 is 2.05 eV, and without phonons nothing is absorbed between the two.", "The transition across r²SCAN's least direct gap is forbidden or nearly so: its Kane energy 2|p|²/m is under 0.01 eV. The first transition at that point whose mean Kane energy is 1 eV or more lies 2.56 eV higher.", "The polarisations' onsets lie close together: their spread, from where one reaches 1 per μm to where all do, is 0.04 eV.", "Up to 9 eV, the mean ε₂, smoothed by 0.1 eV, has peaks of 3.6 at 2.7 eV and 5.7 at 5.4 eV.", "The mean index rises by 0.4152 from 656 to 486 nm, for an Abbe number of 3.6, which doesn't count, since the crystal absorbs at or near those wavelengths.", "Sunlight (AM1.5G) offers 13.6 mA/cm² above the band gap of 2.05 eV, of which a film 500 nm thick on a mirror, with no reflection at its front, absorbs 9.5 by direct transitions. With only the radiative loss of a perfect absorber with that gap, a film's efficiency would be 15.1%. That is as uncertain as the absorption near the edge.", "The shift exceeds the gap that it corrects, so the strength of the absorption near the edge is uncertain. Where that absorption is strong, the index is uncertain too, even at long wavelengths. In a magnet one shift for all transitions is crude, and those within an ion's own shell, which colour many such crystals, are missing.", "The remaining notes are on the crystal's structure and ground state.", "Without a U, the gap in r²SCAN of a compound with moments on an open d shell can be several times too narrow."]}, "run_times": {"this_property": ["HSE06 single point with band energies (28 atoms, 24 k-points, bands at 5 k-points, spin-polarised): 83 s on 16 vCPUs (Intel Xeon).", "r²SCAN single point with independent-particle optics (28 atoms, 100 k-points, 50-point k-mesh for the optics, 231 bands, k·p interpolation between the k-points, spin-polarised): 1.9 min on 16 vCPUs (Intel Xeon).", "r²SCAN single point with independent-particle optics (28 atoms, 100 k-points, 1 k-point for the optics, 56 empty bands, spin-polarised): 32 s on 16 vCPUs (Intel Xeon).", "Together these used 61 vCPU-minutes."]}}